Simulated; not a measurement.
{"material": "Fm-3m Fe₃Si(110) on Cmcm CaAg(001)", "family": "joints between two conductors", "design": {"substrate": "CaAg", "film": "Fe3Si", "fit": 1}, "method": "One abrupt interface between two stoichiometric slabs in vacuum, at 0 K, with the film strained to the substrate. Indices are on the axes of each space group's standard setting. Each crystal was relaxed beforehand in r²SCAN+rVV10 in VASP. The learned potential PET-MAD ranked its faces and endings, and with D3 chose the arrangement, and but for magnetic metals and some other magnets set the film's thinning and inner displacements and each slab's far face, which DFT holds as they are. r²SCAN+rVV10 in our DFT code (PAW, 480 eV, dipole correction) relaxed up to 6 Å on each side of the interface, and the same atoms of each slab alone, for up to three pairs of endings. The values are those of the pair with the highest work of separation less the cost of its two cuts, which is the potential's less what the bare slabs gain in DFT.", "check_against_measurements": {"summary": "The works were compared with published values for 30 pairs. The 6 pairs of solid elements, whose values rest on estimated surface energies, were 0.27 J/m² off (root mean square), but the 24 of a metal on a carbide, nitride or boride, mostly measured as liquid drops and then raised by 28% (the median by which the solid metals' calculated surface energies exceed their liquids' measured surface tensions), were 1.3 J/m² too high on average, and their differences hardly beat predicting none (1.15 against 1.26 J/m²). The work functions of 41 faces, nearly all of elements, were 0.31 eV off, and 0.11 eV too low on average. Works between other compounds, and the distance, are unchecked. About a fifth of the library was added after this comparison: most of its magnets, ordered alloys and semimetals, every crystal of over 24 atoms, and those with Pr, Nd or a noble gas.", "properties": {"work of separation": {"bar": "missed, with an error in a change of 1.18 J/m², against a bar of 0.45 and 1.44 for predicting no change", "least_change_taken_as_resolved": "1.45 J/m²"}, "contact potential": {"bar": "missed, with an error in a change of 0.41 eV, against a bar of 0.30 and 0.82 for predicting no change", "least_change_taken_as_resolved": "0.45 eV"}}}, "warnings": ["r²SCAN often makes a magnetic metal's moments too large, as it may Fe₃Si's.", "Nothing tests how far the two crystals would react in time, or whether this interface could be grown. Other faces, endings or oxygen contents can give very different values."], "substrate": {"formula": "CaAg", "space_group": "Cmcm", "lattice_lengths_A": [3.979, 11.276, 4.695], "face": "(001)", "cells_in_the_ending": 1, "outer_planes_before_relaxing": "CaAg, CaAg at 2.3 Å", "on_the_relaxed_bare_face": "each element's outermost atom lies at a depth of 0.0 Å for Ca and 0.0 Å for Ag", "bare_work_function_eV": 3.2}, "film": {"formula": "Fe3Si", "space_group": "Fm-3m", "lattice_lengths_A": [5.609, 5.609, 5.609], "face": "(110)", "cells_in_the_ending": 1, "outer_planes_before_relaxing": "Fe₃Si, Fe₃Si at 2.0 Å", "on_the_relaxed_bare_face": "each element's outermost atom lies at a depth of 0.0 Å for Fe and 0.1 Å for Si", "note": "The lattice lengths are the unstrained crystal's, and the bare levels the strained film's.", "bare_work_function_eV": 4.82}, "fit": "2 cells of Fe₃Si(110) on 2 of CaAg(001), with [1-10] along [100], in 44.9 Å² and 68 atoms; the film is strained by +0.5% and +0.3% in the plane and −0.5% along its normal", "values": {"work_of_separation_J_per_m2": 2.29, "shortest_distance_across_A": 2.71, "contact_potential_eV": 1.62}, "standard_errors": {}, "definitions": {"work_of_separation_J_per_m2": "The energy to part the interface into two relaxed slabs, with the film still strained.", "shortest_distance_across_A": "The shortest distance between an atom of the substrate and one of the film.", "contact_potential_eV": "The film's work function less the substrate's, on the bare faces that join."}, "search": ["the learned potential PET-MAD, with D3's dispersion, relaxed 32 placings, and has a work of separation of 2.29 J/m² for this one", "CaAg ends, before relaxing and in one cell of its face, in CaAg, CaAg at 2.3 Å", "Fe₃Si ends, before relaxing and in one cell of its face, in Fe₃Si, Fe₃Si at 2.0 Å", "the potential has no spin, and was given Cr in place of Fe", "in the search, magnetic Fe₃Si kept its bulk's structure throughout"], "other_endings": [], "bonding": "shortest distance across 2.71 Å (Fe–Ag, the film's atom first); contacts within 1.17 times their covalent radii and 0.7 Å of both atoms' shortest: Fe–Ag 13.4 per nm² at 2.71–2.82 Å, Si–Ca 4.5 per nm² at 2.91–2.93 Å, Fe–Ca 8.9 per nm² at 2.98–3.27 Å", "magnetism": ["bulk Fe₃Si is ferromagnetic, with 2.1 to 2.6 µB on Fe and 6.5 µB for each formula unit, which came lowest from 10 collinear starts in VASP's r²SCAN before it was relaxed, by 89 meV for each magnetic atom; longer and non-collinear orders weren't tried, and the real crystal's may differ", "in our DFT code's spheres, which differ from VASP's, its magnetic atoms nearest the interface have 2.5 to 2.8 µB on Fe, against 2.8 µB on Fe at the bare face; inside the slab they have 2.1 to 2.6 µB on Fe", "with spins started as in the bulk, the joined cell has 83.6 µB, and its parts 85.3"], "moments_of_the_structures_atoms_bohr_magnetons": [-0.01, -0.0, -0.01, -0.0, -0.0, -0.0, -0.01, -0.0, -0.03, 0.01, -0.01, -0.0, -0.01, -0.0, -0.0, -0.0, -0.01, -0.0, -0.03, 0.01, 2.83, 2.68, 2.68, -0.11, 2.65, 2.15, 2.15, -0.09, 2.65, 2.13, 2.13, -0.09, 2.64, 2.24, 2.24, -0.09, 2.7, 2.04, 2.09, -0.08, 2.84, 2.5, 2.61, -0.08, 2.83, 2.68, 2.68, -0.11, 2.65, 2.15, 2.15, -0.09, 2.65, 2.14, 2.13, -0.09, 2.64, 2.24, 2.24, -0.09, 2.7, 2.03, 2.08, -0.08, 2.84, 2.51, 2.62, -0.08], "structure": {"cell_A": [[3.979, 0.0, 0.0], [0.0, 11.276, 0.0], [0.0, 0.0, 35.84]], "symbols": "Ca Ag Ca Ag Ca Ag Ca Ag Ca Ag Ca Ag Ca Ag Ca Ag Ca Ag Ca Ag Fe Fe Fe Si Fe Fe Fe Si Fe Fe Fe Si Fe Fe Fe Si Fe Fe Fe Si Fe Fe Fe Si Fe Fe Fe Si Fe Fe Fe Si Fe Fe Fe Si Fe Fe Fe Si Fe Fe Fe Si Fe Fe Fe Si", "substrate_atoms": 20, "positions_from_the_learned_potential_A": [[1.99, 4.1, 7.11], [1.99, 0.93, 7.14], [0.0, 1.61, 9.37], [3.98, 4.78, 9.36], [1.99, 4.04, 11.68], [1.99, 0.82, 11.68], [0.09, 1.59, 13.97], [3.86, 4.86, 14.02], [1.8, 3.99, 16.18], [2.38, 0.83, 16.5], [3.98, 9.74, 7.11], [0.0, 6.56, 7.14], [1.99, 7.25, 9.37], [1.99, 10.42, 9.36], [3.98, 9.68, 11.68], [3.98, 6.46, 11.68], [1.89, 7.23, 13.97], [2.1, 10.5, 14.01], [0.2, 9.65, 16.18], [3.55, 6.48, 16.49], [2.93, 3.59, 28.73], [0.94, 2.18, 28.73], [0.94, 5.0, 28.73], [2.93, 6.4, 28.73], [0.94, 6.4, 26.76], [2.93, 5.0, 26.76], [2.93, 2.18, 26.76], [0.94, 3.59, 26.76], [2.93, 3.59, 24.78], [0.94, 2.18, 24.78], [0.94, 5.0, 24.78], [2.93, 0.77, 24.78], [0.94, 6.4, 22.81], [2.93, 5.0, 22.81], [2.93, 2.18, 22.81], [0.94, 3.59, 22.81], [2.93, 3.59, 20.84], [0.94, 2.18, 20.84], [0.94, 5.0, 20.84], [2.93, 6.4, 20.84], [0.94, 6.4, 18.86], [2.93, 5.0, 18.86], [2.93, 2.18, 18.86], [0.94, 3.59, 18.86], [2.93, 9.22, 28.73], [0.94, 7.81, 28.73], [0.94, 10.63, 28.73], [2.93, 0.77, 28.73], [0.94, 0.77, 26.76], [2.93, 10.63, 26.76], [2.93, 7.81, 26.76], [0.94, 9.22, 26.76], [2.93, 9.22, 24.78], [0.94, 7.81, 24.78], [0.94, 10.63, 24.78], [2.93, 6.4, 24.78], [0.94, 0.77, 22.81], [2.93, 10.63, 22.81], [2.93, 7.81, 22.81], [0.94, 9.22, 22.81], [2.93, 9.22, 20.84], [0.94, 7.81, 20.84], [0.94, 10.63, 20.84], [2.93, 0.77, 20.84], [0.94, 0.77, 18.86], [2.93, 10.63, 18.86], [2.93, 7.81, 18.86], [0.94, 9.22, 18.86]], "relaxed_positions_A": [[1.99, 4.1, 7.11], [1.99, 0.93, 7.14], [0.0, 1.61, 9.37], [3.98, 4.78, 9.36], [1.99, 4.04, 11.68], [1.99, 0.82, 11.68], [0.08, 1.62, 14.01], [3.85, 4.9, 14.02], [1.73, 4.07, 16.22], [2.31, 0.85, 16.47], [3.98, 9.74, 7.11], [0.0, 6.56, 7.14], [1.99, 7.25, 9.37], [1.99, 10.42, 9.36], [3.98, 9.68, 11.68], [3.98, 6.46, 11.68], [1.91, 7.26, 14.02], [2.11, 10.54, 14.02], [0.25, 9.71, 16.22], [3.64, 6.49, 16.47], [2.94, 3.62, 28.74], [0.95, 2.21, 28.74], [0.95, 5.03, 28.74], [2.94, 6.44, 28.74], [0.95, 6.44, 26.77], [2.94, 5.03, 26.77], [2.94, 2.21, 26.77], [0.95, 3.62, 26.77], [2.94, 3.62, 24.79], [0.95, 2.21, 24.79], [0.95, 5.03, 24.79], [2.94, 0.8, 24.79], [0.96, 6.44, 22.83], [2.94, 5.04, 22.8], [2.94, 2.21, 22.8], [0.95, 3.62, 22.8], [2.94, 3.62, 20.83], [0.95, 2.19, 20.85], [0.96, 5.06, 20.86], [2.95, 6.46, 20.77], [0.99, 6.45, 18.87], [2.99, 4.98, 18.76], [2.94, 2.31, 18.67], [0.96, 3.62, 19.01], [2.94, 9.26, 28.74], [0.95, 7.85, 28.74], [0.95, 10.67, 28.74], [2.94, 0.8, 28.74], [0.95, 0.8, 26.77], [2.94, 10.67, 26.77], [2.94, 7.85, 26.77], [0.95, 9.26, 26.77], [2.94, 9.26, 24.79], [0.95, 7.85, 24.79], [0.95, 10.67, 24.79], [2.94, 6.44, 24.79], [0.95, 0.8, 22.83], [2.94, 10.68, 22.79], [2.94, 7.85, 22.8], [0.95, 9.26, 22.8], [2.94, 9.25, 20.82], [0.96, 7.82, 20.86], [0.95, 10.7, 20.86], [2.94, 0.82, 20.77], [0.92, 0.81, 18.86], [2.9, 10.62, 18.75], [2.95, 7.94, 18.66], [0.95, 9.26, 19.01]], "largest_force_eV_per_A": 0.027}, "run_times": ["structure search with the learned potential PET-MAD and D3 (68 atoms): 123 s on 16 vCPUs (AMD EPYC).", "r²SCAN+rVV10 relaxation of a slab in our DFT code, 2 runs (48 to 68 atoms): 132 to 573 s each on 16 vCPUs (AMD EPYC).", "r²SCAN+rVV10 single point of a slab in our DFT code, 2 runs (48 to 68 atoms): 78 to 349 s each on 16 vCPUs (AMD EPYC).", "r²SCAN+rVV10 relaxation of a slab in our DFT code (20 atoms): 46 s on 16 vCPUs (AMD EPYC).", "r²SCAN+rVV10 single point of a slab in our DFT code (20 atoms): 66 s on 16 vCPUs (AMD EPYC)."]}